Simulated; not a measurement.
{"material": "amorphous Ca₀.₈B₀.₂O₁.₁ on GaN", "family": "amorphous insulators on GaN and silicon carbide", "design": {"channel": "GaN", "host": "Ca", "guest": "B", "share": 0.2, "nitrogen": 0}, "what": "one periodic stack of amorphous Ca₀.₈B₀.₂O₁.₁ and GaN(0001), with two interfaces", "formula": "Ca48Ga120B12H18N120O75", "method": "Quenched from the melt with the learned potential PET-MAD, and partly relaxed in r²SCAN with the channel's inner planes held. The barriers use this stack's line-up, HSE06 edges for the channel, and dielectric-dependent PBE0 edges for the vibrating glass. The channel is two mirrored halves, whose backs are capped with hydrogen and face each other across a gap.", "check_against_measurements": {"summary": "Barriers for holes were compared with 18 photoemission values from three groups, mostly of simple oxides on GaN. A change of insulator within one group's values was 0.63 eV off, against 1.03 eV for predicting no change, but among the metal oxides alone it was hardly better than predicting no change. Barriers for electrons failed the same check (1.6 eV off, no better than no change), and oxynitrides, the interface's own dipole and the other properties are unchecked.", "properties": {"barrier for holes": {"bar": "missed, with an error in a change of 0.63 eV, where 0.5 was allowed and predicting no change gives 1.03", "least_change_taken_as_resolved": "0.65 eV"}}, "failed": {"barrier for electrons": "an error in a change of 1.63 eV, against a bar of 0.50 and 1.60 for predicting no change"}}, "known_limit": "Against 12 measured cases on GaN and SiC, ten of this method's conduction edges were within about 0.8 eV, as often high as low. MgO's was about 3 eV too low, and that of an oxide of Al and Ti 1.5 eV too high. So a change in the barrier for electrons between insulators was no better than predicting none.", "caveats": ["By our own rule, a cell is partly crystallised if its cations' strongest Bragg peak is over half a perfect crystal's. Glassy ones have 0.15 to 0.4 of it, and some lie between.", "The hybrid's gaps of these glasses can miss those of real films by about 2 eV either way. Silica's is 9.9 eV against a measured 8.9 (Afanas'ev and Stesmans, 2000), and MgO's barriers on GaN are 2.3 eV for holes and 0.1 for electrons, against a measured 1.2 and 2.8 (Supardan and colleagues, 2019)."], "quench_ps": 13.8, "partly_crystallised": false, "strongest_bragg_peak_of_the_cations": 0.217, "barriers_ev": {"electrons": 1.132, "holes": 1.183}, "r2scan_gap_at_one_k_point_ev": 1.482, "largest_force_left_ev_angstrom": 0.442, "structure_from_learned_potential": {"lattice_angstrom": [[9.567, 5.524, 0.0], [-9.567, 5.524, 0.0], [0.0, 0.0, 56.657]], "sites_fractional": [["Ga", 0.9996, 0.4969, 0.4968], ["Ga", 0.1716, 0.8365, 0.487], ["Ga", 0.0012, 0.9985, 0.493], ["Ga", 0.1689, 0.3302, 0.4973], ["Ga", 0.3367, 0.6581, 0.4975], ["Ga", 0.3307, 0.1669, 0.4963], ["Ga", 0.5177, 0.5028, 0.4958], ["Ga", 0.6683, 0.8325, 0.4925], ["Ga", 0.4889, 0.9882, 0.4968], ["Ga", 0.6629, 0.3205, 0.498], ["Ga", 0.8426, 0.6637, 0.4971], ["Ga", 0.8341, 0.1654, 0.4929], ["N", 0.1704, 0.6656, 0.4848], ["N", 0.3364, 0.0046, 0.4824], ["N", 0.1652, 0.1654, 0.4835], ["N", 0.3406, 0.496, 0.485], ["N", 0.4975, 0.8265, 0.4843], ["N", 0.5024, 0.329, 0.4846], ["N", 0.6799, 0.6716, 0.4835], ["N", 0.8346, 0.9985, 0.4819], ["N", 0.6603, 0.1544, 0.4845], ["N", 0.8306, 0.4918, 0.485], ["N", 0.0019, 0.8324, 0.4829], ["N", 0.0033, 0.3341, 0.4843], ["Ga", 0.1671, 0.6634, 0.4491], ["Ga", 0.3365, 0.0037, 0.4483], ["Ga", 0.1673, 0.1676, 0.4494], ["Ga", 0.3346, 0.499, 0.4504], ["Ga", 0.4989, 0.8325, 0.4497], ["Ga", 0.5009, 0.3329, 0.4502], ["Ga", 0.6682, 0.6666, 0.4493], ["Ga", 0.8333, 1.0, 0.4482], ["Ga", 0.6652, 0.1655, 0.4499], ["Ga", 0.8322, 0.4982, 0.4504], ["Ga", 0.9973, 0.8327, 0.4483], ["Ga", 0.0014, 0.3339, 0.4497], ["N", 0.0, 0.5, 0.4381], ["N", 0.1667, 0.8333, 0.4381], ["N", 0.0, 0.0, 0.4381], ["N", 0.1667, 0.3333, 0.4381], ["N", 0.3333, 0.6667, 0.4381], ["N", 0.3333, 0.1667, 0.4381], ["N", 0.5, 0.5, 0.4381], ["N", 0.6667, 0.8333, 0.4381], ["N", 0.5, 0.0, 0.4381], ["N", 0.6667, 0.3333, 0.4381], ["N", 0.8333, 0.6667, 0.4381], ["N", 0.8333, 0.1667, 0.4381], ["Ga", 0.0, 0.5, 0.4035], ["Ga", 0.1667, 0.8333, 0.4035], ["Ga", 0.0, 0.0, 0.4035], ["Ga", 0.1667, 0.3333, 0.4035], ["Ga", 0.3333, 0.6667, 0.4035], ["Ga", 0.3333, 0.1667, 0.4035], ["Ga", 0.5, 0.5, 0.4035], ["Ga", 0.6667, 0.8333, 0.4035], ["Ga", 0.5, 0.0, 0.4035], ["Ga", 0.6667, 0.3333, 0.4035], ["Ga", 0.8333, 0.6667, 0.4035], ["Ga", 0.8333, 0.1667, 0.4035], ["N", 0.1667, 0.6667, 0.3922], ["N", 0.3333, 1.0, 0.3922], ["N", 0.1667, 0.1667, 0.3922], ["N", 0.3333, 0.5, 0.3922], ["N", 0.5, 0.8333, 0.3922], ["N", 0.5, 0.3333, 0.3922], ["N", 0.6667, 0.6667, 0.3922], ["N", 0.8333, 1.0, 0.3922], ["N", 0.6667, 0.1667, 0.3922], ["N", 0.8333, 0.5, 0.3922], ["N", 0.0, 0.8333, 0.3922], ["N", 1.0, 0.3333, 0.3922], ["Ga", 0.1667, 0.6667, 0.3577], ["Ga", 0.3333, 1.0, 0.3577], ["Ga", 0.1667, 0.1667, 0.3577], ["Ga", 0.3333, 0.5, 0.3577], ["Ga", 0.5, 0.8333, 0.3577], ["Ga", 0.5, 0.3333, 0.3577], ["Ga", 0.6667, 0.6667, 0.3577], ["Ga", 0.8333, 1.0, 0.3577], ["Ga", 0.6667, 0.1667, 0.3577], ["Ga", 0.8333, 0.5, 0.3577], ["Ga", 0.0, 0.8333, 0.3577], ["Ga", 1.0, 0.3333, 0.3577], ["N", 0.0, 0.5, 0.3464], ["N", 0.1667, 0.8333, 0.3464], ["N", 0.0, 0.0, 0.3464], ["N", 0.1667, 0.3333, 0.3464], ["N", 0.3333, 0.6667, 0.3464], ["N", 0.3333, 0.1667, 0.3464], ["N", 0.5, 0.5, 0.3464], ["N", 0.6667, 0.8333, 0.3464], ["N", 0.5, 0.0, 0.3464], ["N", 0.6667, 0.3333, 0.3464], ["N", 0.8333, 0.6667, 0.3464], ["N", 0.8333, 0.1667, 0.3464], ["Ga", 0.0, 0.5, 0.3119], ["Ga", 0.1667, 0.8333, 0.3119], ["Ga", 0.0, 0.0, 0.3119], ["Ga", 0.1667, 0.3333, 0.3119], ["Ga", 0.3333, 0.6667, 0.3119], ["Ga", 0.3333, 0.1667, 0.3119], ["Ga", 0.5, 0.5, 0.3119], ["Ga", 0.6667, 0.8333, 0.3119], ["Ga", 0.5, 0.0, 0.3119], ["Ga", 0.6667, 0.3333, 0.3119], ["Ga", 0.8333, 0.6667, 0.3119], ["Ga", 0.8333, 0.1667, 0.3119], ["N", 0.1667, 0.6667, 0.3006], ["N", 0.3333, 1.0, 0.3006], ["N", 0.1667, 0.1667, 0.3006], ["N", 0.3333, 0.5, 0.3006], ["N", 0.5, 0.8333, 0.3006], ["N", 0.5, 0.3333, 0.3006], ["N", 0.6667, 0.6667, 0.3006], ["N", 0.8333, 1.0, 0.3006], ["N", 0.6667, 0.1667, 0.3006], ["N", 0.8333, 0.5, 0.3006], ["N", 0.0, 0.8333, 0.3006], ["N", 1.0, 0.3333, 0.3006], ["H", 0.3333, 1.0, 0.2826], ["H", 0.1667, 0.1667, 0.2826], ["H", 0.3333, 0.5, 0.2826], ["H", 0.5, 0.8333, 0.2826], ["H", 0.6667, 0.6667, 0.2826], ["H", 0.6667, 0.1667, 0.2826], ["H", 0.8333, 0.5, 0.2826], ["H", 0.0, 0.8333, 0.2826], ["H", 1.0, 0.3333, 0.2826], ["Ga", 0.0014, 0.5044, 0.9986], ["Ga", 0.1701, 0.8331, 0.001], ["Ga", 0.0041, 0.0006, 0.0018], ["Ga", 0.1781, 0.3345, 0.9989], ["Ga", 0.3347, 0.6661, 0.9979], ["Ga", 0.3325, 0.1619, 0.0009], ["Ga", 0.5044, 0.508, 0.0019], ["Ga", 0.6699, 0.836, 0.0016], ["Ga", 0.5043, 0.9984, 0.9971], ["Ga", 0.6645, 0.3317, 0.9973], ["Ga", 0.8367, 0.667, 0.0013], ["Ga", 0.8386, 0.1698, 0.9978], ["N", 0.1688, 0.6673, 0.011], ["N", 0.3392, 0.9993, 0.0113], ["N", 0.1696, 0.1665, 0.0124], ["N", 0.3372, 0.5041, 0.0117], ["N", 0.5018, 0.8325, 0.0109], ["N", 0.4984, 0.334, 0.0101], ["N", 0.6722, 0.6706, 0.0129], ["N", 0.8373, 0.0029, 0.0109], ["N", 0.6701, 0.1682, 0.0099], ["N", 0.8312, 0.4973, 0.0107], ["N", 0.002, 0.8318, 0.0121], ["N", 0.007, 0.3373, 0.0097], ["Ga", 0.1671, 0.6662, 0.0454], ["Ga", 0.335, 0.9998, 0.0457], ["Ga", 0.1675, 0.1677, 0.0462], ["Ga", 0.3332, 0.5009, 0.0457], ["Ga", 0.4993, 0.8332, 0.0453], ["Ga", 0.5004, 0.3332, 0.0454], ["Ga", 0.6675, 0.6674, 0.0467], ["Ga", 0.8338, 0.0012, 0.0457], ["Ga", 0.667, 0.1666, 0.0446], ["Ga", 0.8329, 0.4987, 0.0453], ["Ga", 0.0003, 0.8328, 0.0463], ["Ga", 0.001, 0.3339, 0.0446], ["N", 0.0, 0.5, 0.0571], ["N", 0.1667, 0.8333, 0.0571], ["N", 0.0, 0.0, 0.0571], ["N", 0.1667, 0.3333, 0.0571], ["N", 0.3333, 0.6667, 0.0571], ["N", 0.3333, 0.1667, 0.0571], ["N", 0.5, 0.5, 0.0571], ["N", 0.6667, 0.8333, 0.0571], ["N", 0.5, 0.0, 0.0571], ["N", 0.6667, 0.3333, 0.0571], ["N", 0.8333, 0.6667, 0.0571], ["N", 0.8333, 0.1667, 0.0571], ["Ga", 0.0, 0.5, 0.0917], ["Ga", 0.1667, 0.8333, 0.0917], ["Ga", 0.0, 0.0, 0.0917], ["Ga", 0.1667, 0.3333, 0.0917], ["Ga", 0.3333, 0.6667, 0.0917], ["Ga", 0.3333, 0.1667, 0.0917], ["Ga", 0.5, 0.5, 0.0917], ["Ga", 0.6667, 0.8333, 0.0917], ["Ga", 0.5, 0.0, 0.0917], ["Ga", 0.6667, 0.3333, 0.0917], ["Ga", 0.8333, 0.6667, 0.0917], ["Ga", 0.8333, 0.1667, 0.0917], ["N", 0.1667, 0.6667, 0.103], ["N", 0.3333, 1.0, 0.103], ["N", 0.1667, 0.1667, 0.103], ["N", 0.3333, 0.5, 0.103], ["N", 0.5, 0.8333, 0.103], ["N", 0.5, 0.3333, 0.103], ["N", 0.6667, 0.6667, 0.103], ["N", 0.8333, 1.0, 0.103], ["N", 0.6667, 0.1667, 0.103], ["N", 0.8333, 0.5, 0.103], ["N", 0.0, 0.8333, 0.103], ["N", 1.0, 0.3333, 0.103], ["Ga", 0.1667, 0.6667, 0.1375], ["Ga", 0.3333, 1.0, 0.1375], ["Ga", 0.1667, 0.1667, 0.1375], ["Ga", 0.3333, 0.5, 0.1375], ["Ga", 0.5, 0.8333, 0.1375], ["Ga", 0.5, 0.3333, 0.1375], ["Ga", 0.6667, 0.6667, 0.1375], ["Ga", 0.8333, 1.0, 0.1375], ["Ga", 0.6667, 0.1667, 0.1375], ["Ga", 0.8333, 0.5, 0.1375], ["Ga", 0.0, 0.8333, 0.1375], ["Ga", 1.0, 0.3333, 0.1375], ["N", 0.0, 0.5, 0.1488], ["N", 0.1667, 0.8333, 0.1488], ["N", 0.0, 0.0, 0.1488], ["N", 0.1667, 0.3333, 0.1488], ["N", 0.3333, 0.6667, 0.1488], ["N", 0.3333, 0.1667, 0.1488], ["N", 0.5, 0.5, 0.1488], ["N", 0.6667, 0.8333, 0.1488], ["N", 0.5, 0.0, 0.1488], ["N", 0.6667, 0.3333, 0.1488], ["N", 0.8333, 0.6667, 0.1488], ["N", 0.8333, 0.1667, 0.1488], ["Ga", 0.0, 0.5, 0.1834], ["Ga", 0.1667, 0.8333, 0.1834], ["Ga", 0.0, 0.0, 0.1834], ["Ga", 0.1667, 0.3333, 0.1834], ["Ga", 0.3333, 0.6667, 0.1834], ["Ga", 0.3333, 0.1667, 0.1834], ["Ga", 0.5, 0.5, 0.1834], ["Ga", 0.6667, 0.8333, 0.1834], ["Ga", 0.5, 0.0, 0.1834], ["Ga", 0.6667, 0.3333, 0.1834], ["Ga", 0.8333, 0.6667, 0.1834], ["Ga", 0.8333, 0.1667, 0.1834], ["N", 0.1667, 0.6667, 0.1947], ["N", 0.3333, 1.0, 0.1947], ["N", 0.1667, 0.1667, 0.1947], ["N", 0.3333, 0.5, 0.1947], ["N", 0.5, 0.8333, 0.1947], ["N", 0.5, 0.3333, 0.1947], ["N", 0.6667, 0.6667, 0.1947], ["N", 0.8333, 1.0, 0.1947], ["N", 0.6667, 0.1667, 0.1947], ["N", 0.8333, 0.5, 0.1947], ["N", 0.0, 0.8333, 0.1947], ["N", 1.0, 0.3333, 0.1947], ["H", 0.3333, 1.0, 0.2127], ["H", 0.1667, 0.1667, 0.2127], ["H", 0.3333, 0.5, 0.2127], ["H", 0.5, 0.8333, 0.2127], ["H", 0.6667, 0.6667, 0.2127], ["H", 0.6667, 0.1667, 0.2127], ["H", 0.8333, 0.5, 0.2127], ["H", 0.0, 0.8333, 0.2127], ["H", 1.0, 0.3333, 0.2127], ["O", 0.1793, 0.1639, 0.7205], ["O", 0.6403, 0.2475, 0.8505], ["O", 0.8601, 0.615, 0.5834], ["O", 0.2694, 0.0545, 0.5786], ["Ca", 0.2863, 0.024, 0.6534], ["O", 0.2575, 0.3711, 0.5783], ["Ca", 0.3382, 0.9145, 0.5994], ["O", 0.9982, 0.5251, 0.9664], ["O", 0.8695, 0.3518, 0.9209], ["Ca", 0.3467, 0.5907, 0.6006], ["B", 0.1565, 0.0549, 0.7321], ["Ca", 0.1829, 0.5505, 0.7019], ["O", 0.4681, 0.4768, 0.6262], ["O", 0.6633, 0.2813, 0.5295], ["Ca", 0.2501, 0.3566, 0.6464], ["Ca", 0.0014, 0.2424, 0.6073], ["Ca", 0.8909, 0.7787, 0.7526], ["Ca", 0.6374, 0.7679, 0.7074], ["Ca", 0.659, 0.61, 0.8849], ["O", 0.9189, 0.3638, 0.578], ["O", 0.1841, 0.8222, 0.9084], ["O", 0.6421, 0.3295, 0.9652], ["B", 0.6788, 0.3771, 0.8412], ["O", 0.4767, 0.1287, 0.6283], ["O", 0.7411, 0.0171, 0.8813], ["B", 0.7735, 0.4937, 0.5959], ["O", 0.7715, 0.1193, 0.621], ["Ca", 0.8102, 0.4995, 0.9447], ["O", 0.7997, 0.668, 0.968], ["O", 0.5842, 0.5301, 0.7043], ["Ca", 0.2407, 0.5233, 0.8858], ["O", 0.9876, 0.3523, 0.7153], ["B", 0.2777, 0.7867, 0.8993], ["Ca", 0.693, 0.9202, 0.6002], ["O", 0.9491, 0.976, 0.5258], ["O", 0.2943, 0.1174, 0.9673], ["O", 0.6963, 0.8183, 0.9035], ["Ca", 0.8232, 0.5072, 0.7823], ["O", 0.1757, 0.323, 0.5292], ["O", 0.519, 0.9863, 0.9656], ["O", 0.1368, 0.1496, 0.6228], ["Ca", 0.4078, 0.3447, 0.9526], ["Ca", 0.9479, 0.1397, 0.7211], ["O", 0.836, 0.6991, 0.7905], ["O", 0.7328, 0.6789, 0.6738], ["Ca", 0.1175, 0.4399, 0.5548], ["O", 0.4117, 0.9329, 0.5266], ["O", 0.3572, 0.2414, 0.6661], ["O", 0.3276, 0.6401, 0.5299], ["O", 0.2124, 0.0482, 0.873], ["B", 0.6755, 0.5541, 0.6864], ["Ca", 0.671, 0.2224, 0.604], ["B", 0.457, 0.8416, 0.6846], ["Ca", 0.9025, 0.6343, 0.6556], ["O", 0.4559, 0.5959, 0.874], ["Ca", 0.1828, 0.7022, 0.9452], ["O", 0.0497, 0.6073, 0.6781], ["Ca", 0.636, 0.602, 0.6002], ["Ca", 0.8201, 0.4717, 0.5484], ["O", 0.0181, 0.5128, 0.5289], ["O", 0.1547, 0.4888, 0.6234], ["O", 0.6246, 0.4531, 0.8528], ["O", 0.7713, 0.7934, 0.62], ["Ca", 0.5558, 0.3485, 0.6474], ["Ca", 0.5895, 0.7089, 0.6483], ["B", 0.544, 0.324, 0.9116], ["Ca", 0.2212, 0.0541, 0.9129], ["B", 0.8363, 0.9965, 0.5265], ["O", 0.3043, 0.1453, 0.5275], ["O", 0.7047, 0.0117, 0.9234], ["B", 0.679, 0.6752, 0.9677], ["O", 0.6903, 0.807, 0.9679], ["O", 0.2941, 0.4839, 0.6779], ["O", 0.2165, 0.3383, 0.9676], ["O", 0.0167, 0.0329, 0.9146], ["O", 0.5594, 0.6879, 0.5723], ["B", 0.9913, 0.4169, 0.9077], ["O", 0.8979, 0.683, 0.528], ["O", 0.5821, 0.5366, 0.5264], ["O", 0.8576, 0.1673, 0.9656], ["O", 0.8828, 0.7684, 0.863], ["O", 0.14, 0.8037, 0.6275], ["B", 0.1668, 0.9941, 0.9675], ["Ca", 0.3944, 0.4801, 0.5463], ["Ca", 0.5154, 0.8137, 0.9452], ["O", 0.5484, 0.558, 0.9688], ["O", 0.5737, 0.0303, 0.5755], ["O", 0.7976, 0.4764, 0.6193], ["Ca", 0.0447, 0.5845, 0.6023], ["O", 0.3276, 0.6691, 0.9661], ["Ca", 0.3637, 0.3566, 0.698], ["O", 0.6482, 0.3989, 0.585], ["Ca", 0.8803, 0.9945, 0.945], ["O", 0.714, 0.4577, 0.6785], ["O", 0.7007, 0.88, 0.5267], ["Ca", 0.7562, 0.2349, 0.8836], ["O", 0.2703, 0.7487, 0.8755], ["O", 0.1634, 0.8674, 0.9679], ["O", 0.1172, 0.5058, 0.9191], ["O", 0.4079, 0.7601, 0.7038], ["Ca", 0.4403, 0.227, 0.8689], ["O", 0.8637, 0.5677, 0.744], ["O", 0.5893, 0.87, 0.6754], ["Ca", 0.9429, 0.9813, 0.8791], ["Ca", 0.4578, 0.124, 0.5494], ["Ca", 0.8742, 0.4718, 0.7106], ["O", 0.1277, 0.9475, 0.7434], ["Ca", 0.0478, 0.3633, 0.952], ["O", 0.9122, 0.0494, 0.5783], ["Ca", 0.5803, 0.002, 0.6455], ["O", 0.5679, 0.2204, 0.903], ["O", 0.236, 0.6969, 0.576], ["O", 0.3781, 0.7813, 0.9126], ["Ca", 0.748, 0.7254, 0.5468], ["Ca", 0.7955, 0.1561, 0.561], ["O", 0.9944, 0.39, 0.8841], ["O", 0.4742, 0.7989, 0.6229], ["Ca", 0.2268, 0.6768, 0.6512], ["O", 0.8516, 0.1273, 0.525], ["B", 0.7193, 0.9526, 0.9034], ["Ca", 0.1778, 0.7392, 0.5398], ["Ca", 0.4907, 0.8248, 0.5515], ["Ca", 0.6725, 0.1658, 0.9448], ["O", 0.761, 0.4378, 0.8214], ["Ca", 0.5092, 0.8066, 0.8775], ["O", 0.8226, 0.9118, 0.7278], ["O", 0.6471, 0.4597, 0.9155], ["Ca", 0.1373, 0.1301, 0.5522], ["O", 0.044, 0.997, 0.9695], ["O", 0.386, 0.8934, 0.6708], ["Ca", 0.0045, 0.9339, 0.608], ["Ca", 0.3311, 0.2459, 0.6009], ["Ca", 0.1067, 0.8197, 0.8698], ["Ca", 0.7789, 0.6499, 0.8291], ["O", 0.4033, 0.2861, 0.9137]]}, "structure_after_r2scan": {"lattice_angstrom": [[9.567, 5.524, 0.0], [-9.567, 5.524, 0.0], [0.0, 0.0, 56.657]], "sites_fractional": [["Ga", 0.9961, 0.4979, 0.4968], ["Ga", 0.1701, 0.8384, 0.4872], ["Ga", 0.9987, 0.9998, 0.4936], ["Ga", 0.1661, 0.3326, 0.4978], ["Ga", 0.3331, 0.6603, 0.4978], ["Ga", 0.3279, 0.169, 0.4962], ["Ga", 0.5126, 0.5031, 0.4966], ["Ga", 0.666, 0.8337, 0.493], ["Ga", 0.4866, 0.9918, 0.497], ["Ga", 0.6603, 0.3205, 0.4977], ["Ga", 0.8388, 0.6661, 0.4971], ["Ga", 0.832, 0.1663, 0.4933], ["N", 0.1676, 0.6667, 0.4849], ["N", 0.3343, 0.0069, 0.4825], ["N", 0.1619, 0.1673, 0.4838], ["N", 0.3375, 0.4979, 0.4854], ["N", 0.4955, 0.829, 0.4848], ["N", 0.5006, 0.3313, 0.4848], ["N", 0.6753, 0.6717, 0.4839], ["N", 0.8324, 0.9993, 0.4823], ["N", 0.6592, 0.1557, 0.4844], ["N", 0.8278, 0.4936, 0.4851], ["N", 0.0, 0.8342, 0.4832], ["N", 0.0004, 0.335, 0.4845], ["Ga", 0.1669, 0.6635, 0.4492], ["Ga", 0.3366, 0.0042, 0.4484], ["Ga", 0.1668, 0.1679, 0.4496], ["Ga", 0.3342, 0.4992, 0.4506], ["Ga", 0.4987, 0.8328, 0.4499], ["Ga", 0.5008, 0.3335, 0.4503], ["Ga", 0.6676, 0.6666, 0.4496], ["Ga", 0.8331, 0.0001, 0.4485], ["Ga", 0.6651, 0.1656, 0.4499], ["Ga", 0.8318, 0.4984, 0.4504], ["Ga", 0.9971, 0.833, 0.4485], ["Ga", 0.0012, 0.3339, 0.4499], ["N", 0.0, 0.5, 0.4381], ["N", 0.1667, 0.8333, 0.4381], ["N", 0.0, 0.0, 0.4381], ["N", 0.1667, 0.3333, 0.4381], ["N", 0.3333, 0.6667, 0.4381], ["N", 0.3333, 0.1667, 0.4381], ["N", 0.5, 0.5, 0.4381], ["N", 0.6667, 0.8333, 0.4381], ["N", 0.5, 0.0, 0.4381], ["N", 0.6667, 0.3333, 0.4381], ["N", 0.8333, 0.6667, 0.4381], ["N", 0.8333, 0.1667, 0.4381], ["Ga", 0.0, 0.5, 0.4035], ["Ga", 0.1667, 0.8333, 0.4035], ["Ga", 0.0, 0.0, 0.4035], ["Ga", 0.1667, 0.3333, 0.4035], ["Ga", 0.3333, 0.6667, 0.4035], ["Ga", 0.3333, 0.1667, 0.4035], ["Ga", 0.5, 0.5, 0.4035], ["Ga", 0.6667, 0.8333, 0.4035], ["Ga", 0.5, 0.0, 0.4035], ["Ga", 0.6667, 0.3333, 0.4035], ["Ga", 0.8333, 0.6667, 0.4035], ["Ga", 0.8333, 0.1667, 0.4035], ["N", 0.1667, 0.6667, 0.3922], ["N", 0.3333, 1.0, 0.3922], ["N", 0.1667, 0.1667, 0.3922], ["N", 0.3333, 0.5, 0.3922], ["N", 0.5, 0.8333, 0.3922], ["N", 0.5, 0.3333, 0.3922], ["N", 0.6667, 0.6667, 0.3922], ["N", 0.8333, 1.0, 0.3922], ["N", 0.6667, 0.1667, 0.3922], ["N", 0.8333, 0.5, 0.3922], ["N", 0.0, 0.8333, 0.3922], ["N", 1.0, 0.3333, 0.3922], ["Ga", 0.1667, 0.6667, 0.3577], ["Ga", 0.3333, 1.0, 0.3577], ["Ga", 0.1667, 0.1667, 0.3577], ["Ga", 0.3333, 0.5, 0.3577], ["Ga", 0.5, 0.8333, 0.3577], ["Ga", 0.5, 0.3333, 0.3577], ["Ga", 0.6667, 0.6667, 0.3577], ["Ga", 0.8333, 1.0, 0.3577], ["Ga", 0.6667, 0.1667, 0.3577], ["Ga", 0.8333, 0.5, 0.3577], ["Ga", 0.0, 0.8333, 0.3577], ["Ga", 1.0, 0.3333, 0.3577], ["N", 0.0, 0.5, 0.3464], ["N", 0.1667, 0.8333, 0.3464], ["N", 0.0, 0.0, 0.3464], ["N", 0.1667, 0.3333, 0.3464], ["N", 0.3333, 0.6667, 0.3464], ["N", 0.3333, 0.1667, 0.3464], ["N", 0.5, 0.5, 0.3464], ["N", 0.6667, 0.8333, 0.3464], ["N", 0.5, 0.0, 0.3464], ["N", 0.6667, 0.3333, 0.3464], ["N", 0.8333, 0.6667, 0.3464], ["N", 0.8333, 0.1667, 0.3464], ["Ga", 0.0, 0.5, 0.3119], ["Ga", 0.1667, 0.8333, 0.3119], ["Ga", 0.0, 0.0, 0.3119], ["Ga", 0.1667, 0.3333, 0.3119], ["Ga", 0.3333, 0.6667, 0.3119], ["Ga", 0.3333, 0.1667, 0.3119], ["Ga", 0.5, 0.5, 0.3119], ["Ga", 0.6667, 0.8333, 0.3119], ["Ga", 0.5, 0.0, 0.3119], ["Ga", 0.6667, 0.3333, 0.3119], ["Ga", 0.8333, 0.6667, 0.3119], ["Ga", 0.8333, 0.1667, 0.3119], ["N", 0.1667, 0.6667, 0.3006], ["N", 0.3333, 1.0, 0.3006], ["N", 0.1667, 0.1667, 0.3006], ["N", 0.3333, 0.5, 0.3006], ["N", 0.5, 0.8333, 0.3006], ["N", 0.5, 0.3333, 0.3006], ["N", 0.6667, 0.6667, 0.3006], ["N", 0.8333, 1.0, 0.3006], ["N", 0.6667, 0.1667, 0.3006], ["N", 0.8333, 0.5, 0.3006], ["N", 0.0, 0.8333, 0.3006], ["N", 1.0, 0.3333, 0.3006], ["H", 0.3333, 1.0, 0.2826], ["H", 0.1667, 0.1667, 0.2826], ["H", 0.3333, 0.5, 0.2826], ["H", 0.5, 0.8333, 0.2826], ["H", 0.6667, 0.6667, 0.2826], ["H", 0.6667, 0.1667, 0.2826], ["H", 0.8333, 0.5, 0.2826], ["H", 0.0, 0.8333, 0.2826], ["H", 1.0, 0.3333, 0.2826], ["Ga", 0.9988, 0.5061, 0.9985], ["Ga", 0.1691, 0.8354, 0.0011], ["Ga", 0.0028, 0.0021, 0.0016], ["Ga", 0.1747, 0.3357, 0.9986], ["Ga", 0.3321, 0.6671, 0.9976], ["Ga", 0.3319, 0.164, 0.0009], ["Ga", 0.502, 0.5076, 0.002], ["Ga", 0.6669, 0.8363, 0.0015], ["Ga", 0.5026, 0.9993, 0.9976], ["Ga", 0.6629, 0.3328, 0.998], ["Ga", 0.8344, 0.6683, 0.0012], ["Ga", 0.8366, 0.172, 0.9981], ["N", 0.1669, 0.669, 0.0109], ["N", 0.3377, 0.0012, 0.0114], ["N", 0.1682, 0.1681, 0.0121], ["N", 0.335, 0.5047, 0.0114], ["N", 0.4995, 0.8325, 0.011], ["N", 0.4968, 0.3349, 0.0105], ["N", 0.6701, 0.6714, 0.0129], ["N", 0.8356, 0.0033, 0.0107], ["N", 0.6684, 0.1691, 0.0103], ["N", 0.8297, 0.4995, 0.0109], ["N", 0.0004, 0.8332, 0.012], ["N", 0.0053, 0.3393, 0.0098], ["Ga", 0.1668, 0.6664, 0.0453], ["Ga", 0.3349, 0.0001, 0.0457], ["Ga", 0.1674, 0.168, 0.0461], ["Ga", 0.3327, 0.5009, 0.0456], ["Ga", 0.4988, 0.833, 0.0453], ["Ga", 0.5, 0.3333, 0.0455], ["Ga", 0.6673, 0.6675, 0.0467], ["Ga", 0.8336, 0.0012, 0.0456], ["Ga", 0.6668, 0.1667, 0.0448], ["Ga", 0.8328, 0.4991, 0.0454], ["Ga", 0.0001, 0.833, 0.0462], ["Ga", 0.0009, 0.3344, 0.0446], ["N", 0.0, 0.5, 0.0571], ["N", 0.1667, 0.8333, 0.0571], ["N", 0.0, 0.0, 0.0571], ["N", 0.1667, 0.3333, 0.0571], ["N", 0.3333, 0.6667, 0.0571], ["N", 0.3333, 0.1667, 0.0571], ["N", 0.5, 0.5, 0.0571], ["N", 0.6667, 0.8333, 0.0571], ["N", 0.5, 0.0, 0.0571], ["N", 0.6667, 0.3333, 0.0571], ["N", 0.8333, 0.6667, 0.0571], ["N", 0.8333, 0.1667, 0.0571], ["Ga", 0.0, 0.5, 0.0917], ["Ga", 0.1667, 0.8333, 0.0917], ["Ga", 0.0, 0.0, 0.0917], ["Ga", 0.1667, 0.3333, 0.0917], ["Ga", 0.3333, 0.6667, 0.0917], ["Ga", 0.3333, 0.1667, 0.0917], ["Ga", 0.5, 0.5, 0.0917], ["Ga", 0.6667, 0.8333, 0.0917], ["Ga", 0.5, 0.0, 0.0917], ["Ga", 0.6667, 0.3333, 0.0917], ["Ga", 0.8333, 0.6667, 0.0917], ["Ga", 0.8333, 0.1667, 0.0917], ["N", 0.1667, 0.6667, 0.103], ["N", 0.3333, 1.0, 0.103], ["N", 0.1667, 0.1667, 0.103], ["N", 0.3333, 0.5, 0.103], ["N", 0.5, 0.8333, 0.103], ["N", 0.5, 0.3333, 0.103], ["N", 0.6667, 0.6667, 0.103], ["N", 0.8333, 1.0, 0.103], ["N", 0.6667, 0.1667, 0.103], ["N", 0.8333, 0.5, 0.103], ["N", 0.0, 0.8333, 0.103], ["N", 1.0, 0.3333, 0.103], ["Ga", 0.1667, 0.6667, 0.1375], ["Ga", 0.3333, 1.0, 0.1375], ["Ga", 0.1667, 0.1667, 0.1375], ["Ga", 0.3333, 0.5, 0.1375], ["Ga", 0.5, 0.8333, 0.1375], ["Ga", 0.5, 0.3333, 0.1375], ["Ga", 0.6667, 0.6667, 0.1375], ["Ga", 0.8333, 1.0, 0.1375], ["Ga", 0.6667, 0.1667, 0.1375], ["Ga", 0.8333, 0.5, 0.1375], ["Ga", 0.0, 0.8333, 0.1375], ["Ga", 1.0, 0.3333, 0.1375], ["N", 0.0, 0.5, 0.1488], ["N", 0.1667, 0.8333, 0.1488], ["N", 0.0, 0.0, 0.1488], ["N", 0.1667, 0.3333, 0.1488], ["N", 0.3333, 0.6667, 0.1488], ["N", 0.3333, 0.1667, 0.1488], ["N", 0.5, 0.5, 0.1488], ["N", 0.6667, 0.8333, 0.1488], ["N", 0.5, 0.0, 0.1488], ["N", 0.6667, 0.3333, 0.1488], ["N", 0.8333, 0.6667, 0.1488], ["N", 0.8333, 0.1667, 0.1488], ["Ga", 0.0, 0.5, 0.1834], ["Ga", 0.1667, 0.8333, 0.1834], ["Ga", 0.0, 0.0, 0.1834], ["Ga", 0.1667, 0.3333, 0.1834], ["Ga", 0.3333, 0.6667, 0.1834], ["Ga", 0.3333, 0.1667, 0.1834], ["Ga", 0.5, 0.5, 0.1834], ["Ga", 0.6667, 0.8333, 0.1834], ["Ga", 0.5, 0.0, 0.1834], ["Ga", 0.6667, 0.3333, 0.1834], ["Ga", 0.8333, 0.6667, 0.1834], ["Ga", 0.8333, 0.1667, 0.1834], ["N", 0.1667, 0.6667, 0.1947], ["N", 0.3333, 1.0, 0.1947], ["N", 0.1667, 0.1667, 0.1947], ["N", 0.3333, 0.5, 0.1947], ["N", 0.5, 0.8333, 0.1947], ["N", 0.5, 0.3333, 0.1947], ["N", 0.6667, 0.6667, 0.1947], ["N", 0.8333, 1.0, 0.1947], ["N", 0.6667, 0.1667, 0.1947], ["N", 0.8333, 0.5, 0.1947], ["N", 0.0, 0.8333, 0.1947], ["N", 1.0, 0.3333, 0.1947], ["H", 0.3333, 1.0, 0.2127], ["H", 0.1667, 0.1667, 0.2127], ["H", 0.3333, 0.5, 0.2127], ["H", 0.5, 0.8333, 0.2127], ["H", 0.6667, 0.6667, 0.2127], ["H", 0.6667, 0.1667, 0.2127], ["H", 0.8333, 0.5, 0.2127], ["H", 0.0, 0.8333, 0.2127], ["H", 1.0, 0.3333, 0.2127], ["O", 0.1497, 0.1903, 0.731], ["O", 0.6105, 0.2499, 0.8501], ["O", 0.7986, 0.6061, 0.5805], ["O", 0.2489, 0.066, 0.5783], ["Ca", 0.236, 0.0425, 0.6512], ["O", 0.2358, 0.3827, 0.5798], ["Ca", 0.2997, 0.9165, 0.599], ["O", 0.9899, 0.5261, 0.9664], ["O", 0.8511, 0.3547, 0.9205], ["Ca", 0.3069, 0.5952, 0.6031], ["B", 0.1107, 0.0785, 0.7428], ["Ca", 0.087, 0.5134, 0.6975], ["O", 0.4299, 0.4977, 0.63], ["O", 0.6585, 0.2788, 0.5293], ["Ca", 0.1971, 0.3468, 0.6507], ["Ca", 0.9635, 0.2479, 0.6086], ["Ca", 0.8378, 0.8046, 0.7559], ["Ca", 0.6212, 0.8052, 0.7066], ["Ca", 0.6219, 0.606, 0.8861], ["O", 0.89, 0.3707, 0.5783], ["O", 0.1516, 0.8176, 0.9087], ["O", 0.6388, 0.33, 0.9662], ["B", 0.6382, 0.3778, 0.8413], ["O", 0.4343, 0.1434, 0.6271], ["O", 0.7177, 0.0103, 0.882], ["B", 0.7105, 0.4819, 0.5921], ["O", 0.7346, 0.1293, 0.6226], ["Ca", 0.795, 0.4986, 0.9445], ["O", 0.7933, 0.6692, 0.9682], ["O", 0.5118, 0.5526, 0.7014], ["Ca", 0.2099, 0.5234, 0.8825], ["O", 0.9002, 0.3615, 0.7166], ["B", 0.2508, 0.7896, 0.8995], ["Ca", 0.6604, 0.9322, 0.6013], ["O", 0.9479, 0.9838, 0.5265], ["O", 0.292, 0.1232, 0.9674], ["O", 0.6471, 0.8065, 0.9055], ["Ca", 0.7528, 0.5162, 0.7816], ["O", 0.1684, 0.3335, 0.5298], ["O", 0.5162, 0.9866, 0.9663], ["O", 0.1087, 0.1515, 0.6252], ["Ca", 0.3967, 0.3494, 0.9508], ["Ca", 0.9345, 0.1822, 0.7148], ["O", 0.7748, 0.708, 0.7925], ["O", 0.6925, 0.7121, 0.676], ["Ca", 0.0967, 0.4402, 0.556], ["O", 0.4077, 0.9442, 0.5269], ["O", 0.3186, 0.2489, 0.6677], ["O", 0.3213, 0.6495, 0.5305], ["O", 0.1753, 0.0393, 0.8726], ["B", 0.6164, 0.5786, 0.6861], ["Ca", 0.6315, 0.2249, 0.6037], ["B", 0.387, 0.835, 0.678], ["Ca", 0.8434, 0.6586, 0.655], ["O", 0.4276, 0.6015, 0.8731], ["Ca", 0.1717, 0.7041, 0.9449], ["O", 0.978, 0.6105, 0.6758], ["Ca", 0.6047, 0.6142, 0.6037], ["Ca", 0.8046, 0.4763, 0.547], ["O", 0.007, 0.5155, 0.5289], ["O", 0.1097, 0.4973, 0.6247], ["O", 0.585, 0.4492, 0.8547], ["O", 0.738, 0.8027, 0.6233], ["Ca", 0.5126, 0.3591, 0.6484], ["Ca", 0.5434, 0.729, 0.6495], ["B", 0.5169, 0.3192, 0.911], ["Ca", 0.1885, 0.0471, 0.9123], ["B", 0.8322, 0.9995, 0.5272], ["O", 0.2985, 0.1553, 0.5274], ["O", 0.6976, 0.0169, 0.9243], ["B", 0.6713, 0.6743, 0.9677], ["O", 0.6795, 0.8046, 0.9679], ["O", 0.1265, 0.343, 0.6877], ["O", 0.2068, 0.34, 0.9671], ["O", 0.9869, 0.0283, 0.9138], ["O", 0.5389, 0.6962, 0.5737], ["B", 0.9704, 0.417, 0.9068], ["O", 0.8841, 0.6862, 0.5283], ["O", 0.5661, 0.5364, 0.5276], ["O", 0.8523, 0.1724, 0.966], ["O", 0.8472, 0.7652, 0.8641], ["O", 0.084, 0.8123, 0.6255], ["B", 0.1652, 0.9988, 0.9674], ["Ca", 0.3828, 0.4911, 0.5482], ["Ca", 0.5049, 0.8149, 0.944], ["O", 0.5421, 0.5553, 0.969], ["O", 0.5524, 0.0356, 0.5758], ["O", 0.7277, 0.4737, 0.6164], ["Ca", 0.9948, 0.5824, 0.6017], ["O", 0.3191, 0.6703, 0.9659], ["Ca", 0.3081, 0.3376, 0.7022], ["O", 0.5944, 0.3791, 0.5808], ["Ca", 0.8687, 0.997, 0.9458], ["O", 0.6552, 0.4826, 0.6787], ["O", 0.6977, 0.8809, 0.5273], ["Ca", 0.7321, 0.2322, 0.8825], ["O", 0.2436, 0.7503, 0.8758], ["O", 0.1629, 0.8726, 0.9682], ["O", 0.0993, 0.5032, 0.9176], ["O", 0.301, 0.6994, 0.6846], ["Ca", 0.4086, 0.2188, 0.8691], ["O", 0.7894, 0.5909, 0.7444], ["O", 0.5332, 0.8898, 0.6774], ["Ca", 0.9232, 0.9866, 0.8776], ["Ca", 0.4484, 0.1382, 0.5501], ["Ca", 0.8045, 0.4932, 0.7118], ["O", 0.0751, 0.9699, 0.7543], ["Ca", 0.0388, 0.3661, 0.951], ["O", 0.8795, 0.0589, 0.5807], ["Ca", 0.5398, 0.0239, 0.6461], ["O", 0.5497, 0.2232, 0.9023], ["O", 0.1946, 0.693, 0.577], ["O", 0.3554, 0.7939, 0.9131], ["Ca", 0.7312, 0.7187, 0.5488], ["Ca", 0.77, 0.1657, 0.5596], ["O", 0.9673, 0.3899, 0.883], ["O", 0.4413, 0.8177, 0.623], ["Ca", 0.1607, 0.6933, 0.6513], ["O", 0.8434, 0.1286, 0.5257], ["B", 0.6947, 0.9477, 0.9044], ["Ca", 0.1692, 0.74, 0.5395], ["Ca", 0.4894, 0.8367, 0.5507], ["Ca", 0.6637, 0.1676, 0.9453], ["O", 0.7083, 0.4411, 0.8206], ["Ca", 0.4837, 0.8121, 0.8778], ["O", 0.8016, 0.9495, 0.7265], ["O", 0.6107, 0.4532, 0.9182], ["Ca", 0.1311, 0.1399, 0.5516], ["O", 0.041, 0.9997, 0.9691], ["O", 0.3335, 0.9137, 0.6675], ["Ca", 0.9672, 0.9405, 0.6091], ["Ca", 0.3032, 0.2503, 0.6018], ["Ca", 0.0699, 0.8098, 0.8698], ["Ca", 0.729, 0.6528, 0.8306], ["O", 0.3739, 0.2763, 0.9115]]}, "definitions": "The barrier for holes is the channel's valence edge less the insulator's, and that for electrons is the insulator's conduction edge less the channel's. By our own rule, the glass's valence edge passes over one filled level for every 20 anions, which in oxides usually puts it 0.2 to 0.7 eV under the highest, and with nitrogen can put it further. Its conduction edge passes over up to as many empty levels that are spread over fewer than ten atoms.", "run_times": ["r²SCAN and HSE06 on the channel's crystal (4 atoms): 11 s on 16 vCPUs (Intel Xeon).", "melt, quench and vibrations of the glass with PET-MAD, 6 runs (126 atoms): 1,220 to 2,320 s each on 4 vCPUs (AMD EPYC, Intel Xeon).", "r²SCAN relaxation of the glass in the DFT code, 6 runs (126 atoms): 156 to 1,029 s each on 16 vCPUs (AMD EPYC, Intel Xeon).", "levels of the glass in the DFT code, once with HSE06 and twice with dielectric-dependent PBE0, 6 runs (126 atoms): 625 to 845 s each on 16 vCPUs (Intel Xeon).", "melt and quench of the insulator on the channel with PET-MAD, 10 runs (303 atoms): 606 to 1,333 s each on 16 vCPUs (AMD EPYC, Intel Xeon).", "r²SCAN relaxation of the stack in the DFT code, 10 runs (393 atoms): 496 to 2,220 s each on 16 vCPUs (Intel Xeon)."]}